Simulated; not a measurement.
{"formula": "Au2InBi2", "space_group": "P6_3/mmc", "property": "Mössbauer parameters", "of": {"nucleus": "197Au"}, "method": {"name": "r²SCAN+rVV10", "program": "dft", "known_error": "Those of linear gold(I) were 11 to 38% too small, and those of square-planar gold(III) up to 1.9 mm/s off, most of all where the measured one is near zero."}, "notes": ["Spin–orbit coupling is left out, which can move the gradients at and beside Au, In and Bi. In our tests it moved some heavy elements' by next to nothing, and Bi's in Bi₂Se₃ by over half."], "values": {"sites": {"Au": {"isomer_shift_mm_per_s": null, "quadrupole_splitting_mm_per_s": -0.83, "Vzz_1e21_V_per_m2": -7.8, "asymmetry": 0, "Vzz_axis": "along c (along its bonds to Au and Bi)"}}}, "structure": {"cell": {"a": 4.713, "c": 13.415}, "sites": [["Au", "4f", "1/3", "2/3", 0.1486], ["In", "2b", 0, 0, 0.25], ["Bi", "4f", "1/3", "2/3", 0.577]], "relaxed_in": "r²SCAN+rVV10", "starting_structure": "a calculated one, made by putting other elements into a structure from the Materials Project or the Crystallography Open Database and relaxing it with the learned potential PET-OMat"}, "ground_state": {"method": "r²SCAN+rVV10", "program": "dft", "energy_above_hull_meV_per_atom": 92, "magnetic_order": "none"}, "notes_on_the_results": {"notes": ["The parameters are for atoms at rest. Velocities are for the γ ray of 77.3 keV. The splitting has the sign of eQVzz, for the ground level's tabulated quadrupole moment Q of +547 mb (Stone, IAEA, INDC(NDS)-0833, 2021).", "At Au the isomer shift comes out as +2.17 mm/s.", "By Löwdin's projections in the DFT code, Au's d orbitals hold 9.64 electrons, and dxy + dx²−y² − (dxz + dyz)/2 − dz² is 0.00, with z along the axis of Vzz. These counts move charge from anions to cations, so they compare only between sites with like neighbours, and to about 0.03 electron. A positive imbalance makes Vzz more positive, but uneven p orbitals, which aren't counted, often outweigh it.", "The isomer shift is against a source in Pt, from the density at the nucleus by a straight line that is fitted to the measured shifts of 12 sites. It misses those by nearly a fifth of their range, so the shift isn't given as a value.", "The remaining notes are on the crystal's structure and ground state.", "Spin–orbit coupling takes the ground state's density of states at the Fermi level from 0.37 to 0.44 per eV per atom."]}, "run_times": {"this_property": ["r²SCAN+rVV10 single point with electric field gradients (10 atoms, 1,734 k-points): 96 s on 4 vCPUs (Intel Xeon).", "r²SCAN+rVV10 single point with electric field gradients on a coarser k-mesh as a check (10 atoms, 980 k-points): 22 s on 4 vCPUs (Intel Xeon).", "r²SCAN+rVV10 single point (10 atoms, 484 k-points): 32 s on 4 vCPUs (AMD EPYC).", "Together these used 10 vCPU-minutes."]}}